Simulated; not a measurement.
{"material": "amorphous C₈₀H₂₀ at 2.310 g/cm³", "family": "covalent amorphous films", "design": {"base": "C", "second": "H", "second_percent": 20, "third": null, "third_percent": 0, "fourth": null, "fourth_percent": 0, "packing": 76}, "nominal_atomic_percent": {"C": 80.0, "H": 20.0}, "method": "One cell of this glass, which learned potentials quenched from the melt and DFT then relaxed. One cell's values scatter about the glass's. Springs hindered gas molecules from forming while it was hot, and where there is Si they also hinder any O from bonding to C or H. The density is an input. So fast a quench leaves far more dangling bonds than a real film has, and the composition may really crystallise or unmix. VASP then calculated the cells in r²SCAN+rVV10 at one k-point, without spin. A cell counts as relaxed if no force is over 0.15 eV/Å. A learned potential proposes how the ions follow a strain or a field, and directions in which it slides are pinned. That can leave one cell's modulus a fifth too high. The moduli are Voigt's averages, an upper bound. Neighbours are counted within 0.4 Å of the sum of their covalent radii but not across four-membered rings, and their means are over the atoms other than hydrogen. The mean bond length averages each kind of bond's median, and leaves out bonds to hydrogen. The formation energy is from the elements' crystals and molecules, whose runs had their own cutoff and k-meshes, with no correction. The electrons' responses are plain r²SCAN's. The spectrum is of independent electrons on a finer mesh, with the empty bands raised by HSE06's shift. The index is at 633 nm, from ε∞ in a finite field, with that spectrum's dispersion. A defect's absorption can pull a cell's index below √ε∞.", "check_against_measurements": {"summary": "Against measurements on deposited films, at their measured densities, this method's mean error, and its root-mean-square error in a change, were: Young's modulus 15% high and 31% (9 cases, and 4 with no value); index 31% high and 76% (10 cases, and 7 with no value); dielectric constant κ 4% low and 23% (13 cases, and 1 with no value). Over amorphous materials of all sorts, they were 1% high and 2% for 50 bond lengths, and 1% high and 13% for 53 coordination numbers. The index did no better than predicting no change. No formation energy or thermal conductivity was compared.", "properties": {"Young's modulus": {"bar": "missed, with an error in a change of 31%, against a bar of 22% and 143% for predicting no change", "least_change_taken_as_resolved": "37%"}, "dielectric constant κ": {"bar": "missed, with an error in a change of 23%, against a bar of 15% and 40% for predicting no change", "least_change_taken_as_resolved": "27%"}, "mean bond length": {"bar": "missed, with an error in a change of 2.7% among films, against a bar of 2% and 22% for predicting no change", "least_change_taken_as_resolved": "4%"}, "mean coordination number": {"bar": "missed, with an error in a change of 13% (15% among films), against a bar of 10% and 69% for predicting no change", "least_change_taken_as_resolved": "17%"}}, "failed": {"refractive index": "an error in a change of 76%, against a bar of 3.5% and 18% for predicting no change"}}, "atoms_in_the_cell": {"C": 95, "H": 24}, "density_g_per_cm3": 2.31, "youngs_modulus_gpa": 259.555, "mean_coordination": 3.242, "mean_bond_length_angstrom": 1.464, "formation_energy_ev_per_atom": 0.412, "pressure_gpa": 9.593, "bulk_modulus_gpa": 203.904, "shear_modulus_gpa": 100.771, "hse06_gap_between_levels_at_gamma_ev": 0.321, "failures": ["It gave no response to a field. Its gap in r²SCAN is under 0.25 eV, which is too narrow for a finite field."], "structure_from_the_learned_potential": {"cubic_cell_side_angstrom": 9.426, "positions_angstrom": {"C": [[6.615, 2.19, 8.388], [2.745, 3.947, 7.964], [5.38, 4.928, 2.112], [6.444, 3.546, 8.75], [5.213, 4.28, 8.323], [6.955, 8.934, 7.676], [4.088, 3.403, 7.917], [6.742, 5.735, 5.76], [8.104, 7.98, 3.792], [8.369, 8.57, 4.965], [2.378, 4.169, 9.263], [7.559, 6.296, 1.526], [6.953, 2.525, 5.276], [2.17, 3.92, 5.427], [0.318, 8.444, 7.266], [0.97, 6.189, 5.382], [6.282, 8.676, 2.226], [4.309, 5.273, 1.072], [2.335, 6.243, 2.594], [1.269, 0.469, 2.663], [0.943, 3.191, 1.607], [4.156, 7.533, 2.058], [8.16, 3.155, 5.482], [4.433, 5.212, 5.184], [7.76, 8.552, 2.431], [5.749, 4.842, 5.301], [5.751, 3.451, 1.921], [0.067, 0.906, 1.985], [0.989, 4.029, 0.267], [3.401, 8.772, 2.36], [4.671, 8.531, 6.995], [2.001, 7.078, 6.018], [5.097, 7.091, 7.207], [3.339, 3.172, 1.821], [3.621, 4.059, 5.225], [0.663, 6.612, 0.123], [3.232, 1.466, 6.574], [4.386, 2.938, 5.133], [0.648, 3.153, 7.187], [5.517, 1.44, 7.775], [0.176, 2.01, 1.097], [0.004, 3.767, 2.664], [9.228, 2.501, 6.158], [0.878, 0.332, 6.696], [1.903, 8.604, 2.611], [3.2, 1.051, 4.025], [3.342, 4.195, 0.879], [2.296, 5.22, 3.438], [2.148, 0.637, 7.085], [1.809, 3.754, 6.875], [9.089, 7.7, 0.194], [9.051, 8.638, 8.642], [9.321, 1.136, 5.976], [7.924, 0.141, 8.461], [0.17, 4.327, 3.897], [7.125, 1.419, 2.128], [4.995, 6.751, 8.647], [5.803, 3.369, 4.925], [0.009, 5.229, 0.211], [4.816, 1.209, 1.357], [8.062, 4.994, 1.026], [5.695, 0.073, 7.494], [3.824, 9.365, 3.652], [4.257, 2.11, 7.508], [1.459, 7.361, 2.807], [4.892, 5.525, 9.135], [3.616, 1.701, 5.284], [8.253, 0.53, 5.268], [7.063, 2.883, 2.061], [7.346, 7.768, 6.925], [6.295, 6.185, 2.325], [1.604, 6.719, 8.415], [2.167, 2.651, 2.262], [7.82, 1.477, 8.764], [8.689, 7.775, 6.256], [5.984, 0.604, 1.996], [8.083, 3.829, 2.094], [8.459, 4.377, 4.792], [3.647, 0.291, 1.152], [8.221, 0.517, 2.22], [8.693, 4.632, 8.451], [0.139, 3.319, 8.578], [7.484, 4.396, 9.18], [4.655, 2.621, 1.861], [7.043, 1.164, 5.068], [2.134, 1.485, 3.068], [9.117, 6.453, 5.715], [1.408, 7.46, 7.339], [5.547, 7.516, 2.174], [6.417, 6.845, 6.588], [8.075, 5.55, 5.388], [3.51, 6.392, 1.736], [1.381, 4.977, 4.565], [8.161, 7.508, 1.34], [8.952, 2.198, 9.338]], "H": [[0.475, 7.164, 3.181], [2.754, 0.834, 0.857], [6.199, 0.598, 4.702], [2.469, 6.09, 8.419], [4.558, 8.844, 4.245], [6.563, 6.107, 3.384], [2.429, 0.088, 7.975], [8.167, 6.91, 3.757], [1.236, 6.696, 1.033], [2.997, 4.434, 3.296], [5.535, 4.683, 7.347], [4.817, 4.917, 3.048], [4.417, 8.704, 5.956], [4.803, 7.577, 9.308], [5.175, 1.406, 0.341], [4.368, 6.444, 6.748], [4.12, 6.221, 4.994], [1.87, 2.983, 4.955], [3.888, 9.085, 0.299], [5.897, 3.397, 3.824], [3.747, 8.637, 7.539], [2.882, 6.489, 6.197], [2.255, 7.931, 5.382], [8.675, 5.06, 7.458]]}}, "structure_relaxed_by_dft": {"cubic_cell_side_angstrom": 9.426, "positions_angstrom": {"C": [[6.638, 2.181, 8.369], [2.77, 3.978, 7.942], [5.386, 4.951, 2.123], [6.457, 3.536, 8.733], [5.209, 4.253, 8.354], [6.95, 8.896, 7.699], [4.096, 3.389, 7.898], [6.736, 5.728, 5.764], [8.101, 7.976, 3.814], [8.371, 8.556, 4.993], [2.402, 4.19, 9.257], [7.566, 6.322, 1.521], [6.957, 2.497, 5.254], [2.16, 3.906, 5.414], [0.318, 8.43, 7.28], [0.97, 6.178, 5.391], [6.274, 8.696, 2.206], [4.31, 5.292, 1.09], [2.339, 6.263, 2.594], [1.256, 0.482, 2.701], [0.938, 3.191, 1.594], [4.144, 7.563, 2.005], [8.158, 3.147, 5.444], [4.426, 5.194, 5.197], [7.752, 8.565, 2.458], [5.739, 4.823, 5.307], [5.753, 3.474, 1.907], [0.055, 0.922, 2.031], [0.999, 4.011, 0.248], [3.383, 8.802, 2.32], [4.68, 8.516, 6.968], [2.021, 7.012, 6.062], [5.087, 7.076, 7.21], [3.322, 3.206, 1.858], [3.613, 4.033, 5.198], [0.674, 6.609, 0.149], [3.237, 1.456, 6.574], [4.384, 2.925, 5.099], [0.655, 3.163, 7.176], [5.519, 1.412, 7.788], [0.172, 2.011, 1.106], [9.415, 3.801, 2.636], [9.218, 2.51, 6.152], [0.867, 0.334, 6.708], [1.904, 8.621, 2.611], [3.201, 1.052, 4.015], [3.323, 4.227, 0.897], [2.306, 5.238, 3.439], [2.147, 0.634, 7.087], [1.821, 3.778, 6.872], [9.116, 7.721, 0.23], [9.062, 8.627, 8.649], [9.308, 1.129, 5.991], [7.935, 0.116, 8.464], [0.166, 4.338, 3.882], [7.115, 1.434, 2.117], [4.964, 6.746, 8.646], [5.799, 3.351, 4.932], [0.024, 5.231, 0.178], [4.8, 1.252, 1.354], [8.051, 5.03, 0.997], [5.681, 0.044, 7.534], [3.833, 9.373, 3.624], [4.262, 2.091, 7.514], [1.464, 7.381, 2.824], [4.891, 5.521, 9.153], [3.612, 1.692, 5.278], [8.244, 0.514, 5.296], [7.062, 2.905, 2.021], [7.342, 7.744, 6.95], [6.294, 6.215, 2.309], [1.628, 6.738, 8.454], [2.161, 2.662, 2.278], [7.841, 1.449, 8.751], [8.686, 7.767, 6.277], [5.976, 0.634, 1.979], [8.072, 3.867, 2.06], [8.435, 4.388, 4.759], [3.629, 0.334, 1.117], [8.212, 0.535, 2.259], [8.703, 4.626, 8.415], [0.166, 3.273, 8.571], [7.488, 4.429, 9.14], [4.641, 2.657, 1.855], [7.021, 1.131, 5.115], [2.133, 1.497, 3.078], [9.121, 6.453, 5.715], [1.415, 7.451, 7.356], [5.537, 7.546, 2.126], [6.41, 6.815, 6.596], [8.073, 5.551, 5.384], [3.498, 6.412, 1.722], [1.38, 4.971, 4.552], [8.179, 7.534, 1.367], [8.987, 2.154, 9.321]], "H": [[0.484, 7.182, 3.216], [2.736, 0.879, 0.813], [6.167, 0.55, 4.791], [2.489, 6.102, 8.467], [4.575, 8.836, 4.198], [6.542, 6.193, 3.379], [2.425, 0.077, 7.98], [8.197, 6.907, 3.756], [1.234, 6.638, 1.071], [3.035, 4.475, 3.321], [5.523, 4.667, 7.379], [4.846, 4.929, 3.07], [4.529, 8.681, 5.901], [4.727, 7.574, 9.295], [5.168, 1.45, 0.34], [4.356, 6.44, 6.741], [4.1, 6.204, 5.019], [1.838, 2.967, 4.957], [3.887, 9.137, 0.256], [5.879, 3.432, 3.827], [3.711, 8.631, 7.429], [2.833, 6.343, 6.308], [2.398, 7.815, 5.414], [8.715, 5.046, 7.419]]}}, "run_times": ["melt and quenches on learned NEPs in LAMMPS, and an anneal on PET-MAD-S 1.6, 6 runs (113 to 119 atoms): 3,321 to 5,335 s each on 4 vCPUs (Intel Xeon).", "r²SCAN+rVV10 relaxation in VASP, 5 runs (113 to 119 atoms): 345 to 608 s each on 16 vCPUs (AMD EPYC, Intel Xeon).", "r²SCAN response to a field in VASP, with no result, 3 runs: 49 to 3,457 s each on 16 vCPUs (AMD EPYC).", "r²SCAN+rVV10 elastic constants in VASP, 5 runs (113 to 119 atoms): 579 to 840 s each on 16 vCPUs (AMD EPYC).", "HSE06 levels in VASP, 4 runs (113 to 119 atoms): 47 to 318 s each on 16 vCPUs (AMD EPYC, Intel Xeon).", "r²SCAN optical spectrum in VASP, 4 runs (113 to 119 atoms): 203 to 501 s each on 16 vCPUs (AMD EPYC).", "r²SCAN response to a field in VASP (113 atoms): 1,530 s on 16 vCPUs (AMD EPYC).", "r²SCAN+rVV10 force constants in VASP (113 atoms): 793 s on 16 vCPUs (AMD EPYC)."]}